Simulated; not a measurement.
{"formula": "Al2GeO4F2", "space_group": "Pnma", "property": "point defect", "of": {"defect": "Sm on Al's site"}, "method": {"name": "HSE06 supercell at one k-point, with the atoms held where r²SCAN left them after a search in PBEsol, and corrected for its size, with the 4f electrons of Sm held in the core, as many as Sm³⁺ has", "program": "VASP 6.6.1, with our DFT code for the band gap and the permittivities, and pydefect 0.10.1 for the correction", "known_error": "This sort of defect wasn't checked systematically, but donors' levels deeper than 0.1 eV were 0.3 eV from measured ones on average, and anion vacancies' 0.5 eV; any level at which the 4f shell of Sm gains or loses an electron is missing, and so is any charge that needs one; it binds localised holes less deeply than our study in r²SCAN, by up to 2 eV in the widest gaps."}, "notes": ["Charges from +2 to −2 were calculated, in a supercell of 72 atoms whose images lie 9.5 Å apart. There, at one mean-value k-point, away from Γ, VASP relaxed 19 defect structures with PBEsol, and then, with r²SCAN, the best at each charge that the defect held. A relaxation stops, often at its first step in the second functional, once it is predicted to gain under 4 meV more in the first or 8 meV in the second, and that gain is counted. One that runs out of steps may have up to 50 meV left. The size correction (after Kumagai and Oba) uses a static permittivity of 6.6 to 7.0 by axis.", "An electron that might trap itself beside it wasn't sought.", "The remaining notes are on the crystal's structure and ground state.", "The gap in r²SCAN is typically 20 to 30% too narrow, by our tests."], "caution": "Some of these results are doubtful; see the notes after them.", "structure": {"cell": {"a": 8.988, "b": 8.529, "c": 4.758}, "sites": [["Al", "8d", 0.131, 0.082, 0.093], ["Ge", "4c", 0.4399, 0.25, 0.9003], ["O", "4c", 0.0345, 0.25, 0.2786], ["O", "4c", 0.2462, 0.25, 0.9563], ["O", "8d", 0.0088, 0.5838, 0.2063], ["F", "8d", 0.249, 0.5534, 0.8959]], "relaxed_in": "r²SCAN", "starting_structure": "a measured one from the Crystallography Open Database"}, "values": {"stable_charges": null, "transition_levels": null}, "ground_state": {"method": "r²SCAN", "program": "our DFT code", "energy_above_hull_meV_per_atom": 0, "magnetic_order": "none"}, "notes_on_the_results": {"notes": ["VASP then ran HSE06 on four of the defect's structures and on the perfect cell, with the atoms held. Those are the states that were stable in r²SCAN or might become so, and the hybrid hasn't tested any other charge. The valence-band top is the perfect cell's highest level, moved by r²SCAN's step from its k-point to the true top, and the gap of 6.5 eV is HSE06's by our DFT code.", "Its levels in HSE06 aren't settled, since the study in r²SCAN, with self-interaction taken out, traps a hole on it, and the hybrid binds it less than that study does, and by under 0.6 eV if at all, on a structure from that study.", "Counting from the valence-band top, the study from r²SCAN's energies, in the same gap, has (+1/0) at 1.27 eV; (0/−2) at 6.18 eV. That study's energy at a charge of +1 isn't plain r²SCAN's, whose self-interaction tends to spread a carrier. The trapped hole's energy is taken from its orbital, as calculated in the same structure without that carrier.", "These further numbers aren't settled. By HSE06's own states, at +1, 0, −1 and −2, (+1/0) lies 0.48 eV above the valence-band top, and (0/−2) lies 0.27 eV below the conduction-band bottom."]}, "run_times": {"this_property": ["Our DFT code, r²SCAN single point (36 atoms, 24 k-points): 13 s on 4 vCPUs (AMD EPYC).", "Our DFT code, HSE06 single point (36 atoms, 16 k-points): 64 s on 16 vCPUs (AMD EPYC).", "Our DFT code, r²SCAN single point with band energies (36 atoms, 54 k-points, bands at 4 k-points): 11 s on 16 vCPUs (AMD EPYC).", "Our DFT code, r²SCAN DFPT Γ-point phonons, permittivity and Born charges with their ground state (36 atoms, 24 k-points, further k-points of its own for the field's response): 81 s on 16 vCPUs (AMD EPYC).", "pydefect, finite-size charge corrections, 29 runs: 2 to 3 s each on 4 vCPUs (AMD EPYC), summing to 60 s.", "Its runs, timed or not, include those on the perfect crystal, and the semilocal search for the defect's structures."]}}